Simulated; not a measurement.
{"formula": "Ba3CoSb2O9", "space_group": "P6_3/mmc", "property": "dielectric response", "method": {"name": "r²SCAN+U (U = 2.3 eV on Co) finite displacements for the vibrations and the Born charges, by forces and Berry phases, and HSE06 perturbation theory for the electronic permittivity, at 0 K, in its magnetic order and averaged over that order's domains", "program": "dft", "known_error": "In our tests of this method on magnetic insulators in which HSE06 gave a value, most of them with a U, the electronic permittivity was typically 5% from the measured one (12 crystals, whose mean errors reached 10%), and the static one typically 7% (15, many measured at room temperature, whose mean errors reached 21%)."}, "notes": ["The indices and the reflectance, at normal incidence, hold well below the gap and above the vibrations, and the polarisability is by Clausius and Mossotti's relation. A single permittivity is a mean over directions, and the single index and the reflectance follow from the mean electronic permittivity. The principal indices are listed lowest first, and the birefringence is their spread.", "Tensors have x along a and y in the plane of a and b, and a Born tensor is that of the atom at its site's listed position, with a row for each direction of the field. An element's sites are numbered in the structure's order.", "The listed frequencies are harmonic, at Γ and transverse, with each degenerate set given once. Stability away from Γ wasn't calculated.", "The values leave out spin–orbit coupling.", "The remaining notes are on the crystal's structure and ground state.", "In our tests on oxides, the gap in r²SCAN with a U missed measured ones by 0.5 eV on average, and was about as often too wide as too narrow.", "r²SCAN+U can choose the wrong magnetic order, or give one to a crystal that really has none."], "caution": "Some of these results are doubtful; see the notes after them.", "structure": {"cell": {"a": 5.868, "c": 14.514}, "sites": [["Ba", "2b", 0, 0, 0.25], ["Ba", "4f", "1/3", "2/3", 0.0877], ["Co", "2a", 0, 0, 0], ["Sb", "4f", "1/3", "2/3", 0.6518], ["O", "6h", 0.5186, 0.0372, 0.25], ["O", "12k", 0.1696, 0.3392, 0.5844]], "relaxed_in": "r²SCAN+U (U = 2.3 eV on Co)", "starting_structure": "a measured one from the Crystallography Open Database"}, "values": {"static_permittivity": 18.4, "electronic_permittivity": 3.81, "ionic_permittivity": 14.6, "refractive_index": 1.95, "principal_refractive_indices": [1.941, 1.941, 1.974], "birefringence": 0.033, "reflectance_below_the_gap": 0.104, "electronic_polarisability_Å3_per_formula_unit": 25.0, "static_permittivity_tensor": [[16.7, 0, 0], [0, 16.7, 0], [0, 0, 21.7]], "electronic_permittivity_tensor": [[3.77, 0, 0], [0, 3.77, 0], [0, 0, 3.9]], "born_charges_e": [{"site": "Ba1", "mean": 2.72, "tensor": [[2.79, 0, 0], [0, 2.79, 0], [0, 0, 2.59]]}, {"site": "Ba2", "mean": 2.82, "tensor": [[2.87, 0, 0], [0, 2.87, 0], [0, 0, 2.71]]}, {"site": "Co", "mean": 2.67, "tensor": [[2.63, 0, 0], [0, 2.63, 0], [0, 0, 2.74]]}, {"site": "Sb", "mean": 4.23, "tensor": [[3.9, 0, 0], [0, 3.9, 0], [0, 0, 4.88]]}, {"site": "O1", "mean": -2.13, "tensor": [[-1.77, 0, 0], [0, -2.06, 0], [0, 0, -2.56]]}, {"site": "O2", "mean": -2.18, "tensor": [[-1.82, 0, 0], [0, -2.6, -0.46], [0, -0.47, -2.14]]}], "infrared_active_frequencies_cm-1": [91, 96, 104, 119, 188, 210, 212, 275, 290, 387, 489, 504, 656, 703], "permittivity_that_each_adds": [0.15, 3.41, 0.91, 4.46, 0.32, 1.29, 0.78, 0.45, 1.21, 0.68, 0.12, 0.31, 0.4, 0.06], "other_optical_frequencies_cm-1": [40, 47, 49, 53, 81, 90, 96, 98, 102, 107, 112, 113, 116, 128, 143, 165, 173, 181, 200, 206, 228, 234, 235, 267, 281, 299, 303, 308, 363, 385, 386, 400, 414, 416, 488, 582, 612, 612, 621, 623, 657, 738, 751, 756], "highest_polar_longitudinal_frequency_cm-1": 736}, "ground_state": {"method": "r²SCAN+U", "program": "dft", "energy_above_hull_meV_per_atom": 0, "magnetic_order": "antiferromagnetic"}, "notes_on_the_results": {"notes": ["Those differ slightly, which adds to the error of any difference between the runs, and can by itself fail a check.", "Perturbation theory here doesn't take r²SCAN with spin, so the electronic permittivity is HSE06's, on the same structure. The field's k-mesh was a little too coarse. So HSE06's response is corrected by half of the change that PBEsol+U shows from that mesh to a converged one, since HSE06's electronic permittivity changed by about that share in our tests. Uncorrected, the mean electronic permittivity is 3.79.", "Of the 14.6 that the ions add to the mean permittivity, 4.46 comes from the vibration at 119 cm⁻¹ (kinetic energy 54% Ba, 20% O and 19% Sb), 3.41 from that at 96 cm⁻¹ (53% Ba, 26% Sb and 19% O) and 1.29 from that at 210 cm⁻¹ (83% Co and 10% O). The lowest vibration that adds 0.1 or more is at 91 cm⁻¹ (93% Ba), and adds 0.15. The polar vibrations' mean frequency, weighted by what each adds and taken over inverse squares, is 129 cm⁻¹.", "The lowest optical vibration's kinetic energy is 61% O, 22% Sb and 17% Ba, and the highest one's 94% O.", "The structure's symmetry forbids piezoelectricity.", "A comparison in PBEsol, with a U of 3.32 eV on Co, on the crystal relaxed again, gave no result. One of its runs stopped before its end. That relaxation, and any run in PBEsol with phonons or Berry phases, count in this record's times, but not in its values."]}, "run_times": {"this_property": ["r²SCAN+U finite-difference Γ-point phonons with their ground state (60 atoms, 24 k-points, spin-polarised): 28 min on 16 vCPUs (AMD EPYC).", "r²SCAN+U single point with Berry-phase polarisation, 31 runs (60 atoms, 30 k-points, spin-polarised): 20 s to 4.0 min each on 16 vCPUs, summing to 58 min.", "HSE06 single point (60 atoms, 6 k-points, spin-polarised): 29 min on 16 vCPUs (AMD EPYC).", "HSE06 DFPT permittivity and Born charges with their ground state (60 atoms, 6 k-points, spin-polarised): 1.7 h on 32 vCPUs (AMD EPYC).", "PBEsol+U single point, 4 runs (60 atoms, spin-polarised): from 17 s (12 k-points) to 38 s (48 k-points) on 16 vCPUs (AMD EPYC), summing to 1.8 min.", "PBEsol+U search for the lowest filling of the orbitals (60 atoms, 4 k-points, spin-polarised, light settings): 2.7 min on 16 vCPUs (AMD EPYC).", "PBEsol+U single point with band energies, 4 runs (60 atoms, 48 k-points, spin-polarised): from 50 s (bands at 14 k-points) to 98 s (bands at 40 k-points) on 16 vCPUs (AMD EPYC), summing to 5.4 min.", "PBEsol+U DFPT permittivity and Born charges with their ground state (60 atoms, 6 k-points, spin-polarised): 10 min on 16 vCPUs (AMD EPYC).", "PBEsol+U DFPT permittivity and Born charges with their ground state (60 atoms, 24 k-points, further k-points of its own for the field's response, spin-polarised): 12 min on 16 vCPUs (AMD EPYC).", "PBEsol+U relaxation (60 atoms, 12 k-points, spin-polarised, 6 steps): 45 s on 16 vCPUs (AMD EPYC).", "PBEsol+U DFPT Γ-point phonons, permittivity and Born charges with their ground state, unfinished (60 atoms, 24 k-points, spin-polarised): 75 min on 32 vCPUs (AMD EPYC).", "Together these used 134 vCPU-hours."]}}